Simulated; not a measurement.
{"formula": "AlSiO3(OH)", "space_group": "P2_1/c", "property": "elastic stiffness", "method": {"name": "r²SCAN, from the stresses under strains of about 1% with the atoms relaxed, at 0 K", "program": "dft", "known_error": "In our tests of r²SCAN on semiconductors and insulators without moments, the bulk modulus was typically 6% from the measured one (167 crystals), and the shear modulus 4%, mostly too high (57)."}, "notes": ["The constants are the independent ones, in Voigt's notation, with x along a and y in the plane of a and b.", "The first three moduli are a polycrystal's, as Hill's means of Reuss's and Voigt's bounds, and they give the sound speeds and the Debye temperature. The hydrostatic bulk modulus is a single crystal's, in the limit of zero pressure. The minimum conductivity is Cahill's estimate of what vibrations alone would carry in the same solid fully disordered, at high temperature, and isn't the crystal's.", "An elastically stable crystal can still have unstable vibrations.", "The remaining notes are on the crystal's structure and ground state.", "The measured crystal that matches it was made under high pressure, and may be only metastable at normal pressure.", "The gap in r²SCAN is typically 20 to 30% too narrow, by our tests."], "caution": "Some of these results are doubtful; see the notes after them.", "values": {"bulk_modulus_GPa": 140, "shear_modulus_GPa": 115, "young_modulus_GPa": 272, "poisson_ratio": 0.18, "elastically_stable": true, "elastic_constants_GPa": {"C11": 261, "C12": 2.0, "C13": 169, "C22": 212, "C23": 123, "C33": 498, "C44": 146, "C55": 165, "C66": 96.8, "C15": -35.8, "C25": -35.0, "C35": -7.1, "C46": -26.5}, "density_g_per_cm3": 3.7, "hydrostatic_bulk_modulus_GPa": 107, "bulk_modulus_bounds_GPa": [107, 173], "shear_modulus_bounds_GPa": [104, 127], "universal_anisotropy_index": 1.7, "bulk_over_shear_modulus": 1.21, "young_moduli_along_x_y_z_GPa": [184, 164, 310], "linear_compressibilities_along_x_y_z_per_TPa": [4.69, 5.57, -0.93], "longitudinal_sound_speed_km_per_s": 8.91, "transverse_sound_speed_km_per_s": 5.58, "mean_sound_speed_km_per_s": 6.15, "debye_temperature_K": 927, "minimum_lattice_thermal_conductivity_W_per_m_K": 2.9}, "measured": ["Measured: density 3.84 g/cm³ (phase Egg)."], "structure": {"cell": {"a": 7.002, "b": 4.373, "c": 9.185, "beta": 129.99}, "sites": [["Al", "4e", 0.1397, 0.029, 0.4353], ["H", "4e", 0.1373, 0.5359, 0.6878], ["Si", "4e", 0.4076, 0.0265, 0.8199], ["O", "4e", 0.1307, 0.7037, 0.7592], ["O", "4e", 0.1376, 0.1945, 0.6243], ["O", "4e", 0.3734, 0.1886, 0.9796], ["O", "4e", 0.3938, 0.7007, 0.1535]], "relaxed_in": "r²SCAN", "starting_structure": "a measured one from the Crystallography Open Database"}, "ground_state": {"method": "r²SCAN", "program": "dft", "energy_above_hull_meV_per_atom": 63, "magnetic_order": "none"}, "notes_on_the_results": {"notes": ["The crystal is so anisotropic that its polycrystal's bulk modulus, and what follows from that, is only a rough guide."]}, "run_times": {"this_property": ["r²SCAN relaxation in a fixed cell for the elastic constants, 9 runs (28 atoms, 80 k-points): from 6 s (1 step) to 19 s (6 steps) on 16 vCPUs (AMD EPYC), summing to 2.4 min."]}}